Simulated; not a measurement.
{"formula": "C10H10BrNS", "space_group": "P-1", "property": "Bader charges", "method": {"name": "r²SCAN+rVV10, with Bader's analysis of the density", "program": "our DFT code", "known_error": "In our tests on over 100 crystals, our DFT code's and VASP's mean charges of an element differed by 0.01 e in the median, and by about 0.3 e at most, in perchlorates, where our DFT code's match a calculation with all the electrons."}, "notes": ["Sites are numbered by element in the order of the structure's list, and are given only where an element's atoms differ by 0.05 e or more.", "A Bader charge is not an oxidation state: in a salt it's usually smaller, and in an alloy it also counts how the atoms share the space.", "Our own script averages the atoms' charges, and gives any maximum of the density on a bond between two like atoms of a non-metal or metalloid to those atoms.", "The remaining notes are on the crystal's structure and ground state.", "In a crystal of molecules, the gap in r²SCAN+rVV10 was typically 35 to 45% narrower than by G₀W₀ in our tests."], "structure": {"cell": {"a": 7.431, "b": 8.076, "c": 8.91, "alpha": 100.92, "beta": 91.31, "gamma": 109.81}, "sites": [["C", "2i", 0.0109, 0.1958, 0.391], ["C", "2i", 0.0632, 0.2667, 0.546], ["C", "2i", 0.0895, 0.295, 0.2803], ["C", "2i", 0.1981, 0.4402, 0.587], ["C", "2i", 0.2103, 0.1617, 0.9055], ["C", "2i", 0.2109, 0.461, 0.8715], ["C", "2i", 0.2225, 0.4682, 0.3215], ["C", "2i", 0.2773, 0.5408, 0.4774], ["C", "2i", 0.3048, 0.3268, 0.8854], ["C", "2i", 0.3914, 0.7013, 0.7407], ["H", "2i", -0.0034, 0.1932, 0.632], ["H", "2i", 0.0437, 0.2358, 0.1599], ["H", "2i", 0.0541, 0.3979, 0.8595], ["H", "2i", 0.055, 0.114, 0.9078], ["H", "2i", 0.0953, 0.938, 0.6453], ["H", "2i", 0.2535, 0.576, 0.9693], ["H", "2i", 0.2865, 0.0717, 0.92], ["H", "2i", 0.2778, 0.549, 0.2374], ["H", "2i", 0.4594, 0.3705, 0.8793], ["H", "2i", 0.4572, 0.7958, 0.8472], ["N", "2i", 0.2674, 0.5379, 0.7351], ["S", "2i", 0.4346, 0.7541, 0.5669], ["Br", "2i", 0.3059, 0.87, 0.1707]], "relaxed_in": "r²SCAN+rVV10", "starting_structure": "a measured one from the Crystallography Open Database"}, "values": {"mean_charges_e": {"C": 0.05, "H": 0.1, "N": -1.33, "S": 0.5, "Br": -0.75}, "charges_of_unlike_sites_e": {"C1": -0.02, "C2": 0.0, "C3": -0.02, "C4": 0.38, "C5": -0.09, "C6": 0.27, "C7": 0.0, "C8": -0.21, "C9": -0.09, "C10": 0.33, "H1": 0.12, "H2": 0.08, "H3": 0.1, "H4": 0.08, "H5": 0.08, "H6": 0.11, "H7": 0.09, "H8": 0.1, "H9": 0.05, "H10": 0.22}, "mean_basin_volumes_Å3": {"C": 10.8, "H": 5.8, "N": 11.0, "S": 25.0, "Br": 41.7}}, "ground_state": {"method": "r²SCAN+rVV10", "program": "our DFT code", "energy_above_hull_meV_per_atom": 219, "magnetic_order": "none"}, "run_times": {"this_property": ["Our DFT code, r²SCAN+rVV10 single point with Bader charges (46 atoms, 96 k-points): 28 s on 16 vCPUs (AMD EPYC)."]}}